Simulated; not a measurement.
{"fragment": "BF", "formula": "BF", "face": "Pt(111)", "about": "Part of a network of reactions for the thermal atomic layer deposition of Pt on itself. The slab was cut from the crystal at rev-vdW-DF2's lattice (a = 3.954 Å), and is 6.8 Å thick, with its lowest 50% of atoms held. In rev-vdW-DF2's tests of this slab with Cl, CO and an adatom, a finer k-mesh than the energies' moved an energy of adsorption by up to 0.02 eV (1.5%), a wider cell (where the site was the same) by 0.03 eV (1.7%), and more held layers by 0.04 eV (2.7%), where the percentages are of those energies' mean size.", "method": "Plane-wave PAW DFT. rev-vdW-DF2 made the structures and vibrations, from starts that learned potentials proposed, and r²SCAN+rVV10, optB88-vdW and RPBE are single points on those structures. optB88-vdW is close kin to rev-vdW-DF2, so their agreement shows little, and RPBE has no dispersion, so it binds large fragments too weakly. A star marks what is adsorbed. Each fragment is alone in its cell on a clean face, where a film that grows is crowded and rough. Energies are electronic, with no zero-point energy unless they say so. The slab is Pt76, with its lowest 38 atoms held, in a cell of 1.29 nm² by 22.5 Å, with a dipole correction. Its k-mesh is 2×2 shifted for structures and 3×3 shifted for energies, which are extrapolated from a Gaussian smearing of 0.2 eV. Each energy had a search for lower electronic states. rev-vdW-DF2's also tested for a magnet, and the other methods have spin only where it found one. Free molecules and solids were relaxed in rev-vdW-DF2 too, in cells and meshes of their own, and each method has one cutoff for them and the slab. Atoms count as bonded within 1.22 times the sum of their covalent radii plus 0.1 Å, and hollows of different stacking aren't told apart. Wavenumbers are with the slab held still, so by the reduced mass the stretch of a bond to one of its atoms is too low, by up to about half where that atom is much the lighter.", "search": "The learned potential PET-MAD relaxed 40 starts, which were made by docking it at random sites. It then tried 16 changes to the lowest. Another learned potential relaxed 48 more starts. DFT relaxed 3 of the proposed structures.", "known_errors": ["Against 9 binding energies of H, O and small molecules on Ru, Rh and Ir, derived from measurements, the mean absolute error was 0.33 eV (29% of the mean size) in rev-vdW-DF2, 0.49 (43%) in r²SCAN+rVV10, 0.33 (29%) in optB88-vdW and 0.29 (25%) in RPBE. In rev-vdW-DF2, all of them were too strong. RPBE's error is mostly that of NH₃ and two alkanes, which it binds too weakly or not at all. In rev-vdW-DF2, 7 differences between them of over 0.2 eV (0.61 on average) were 25% off, and 100% had the right sign. So rev-vdW-DF2 missed our pass mark (0.2 eV and 25%, with differences under 50% off and 85% right in sign). Trends between faces are barely tested. No measured case had a halogen, a precursor or a large ligand, or was on Mo or a compound.", "A random 75 early fragments were searched again, about three times as hard and from another seed. In rev-vdW-DF2 that found a state over 0.1 eV lower (3% of a mean formation energy) in 6 of them, by at most 0.8 eV. The larger ones among them had had about 50 to 65 starts on PET-MAD, where later ones have 112."], "formation_energy_eV": {"reaction": "BH3(g) + HF(g) → BF* + 2 H2(g)", "rev-vdW-DF2": -3.53, "r²SCAN+rVV10": -3.77, "optB88-vdW": -3.46, "RPBE": -3.06, "range": "0.71 eV, 21% of their mean size (0.31 eV without RPBE)", "signs": "agree"}, "in_rev-vdW-DF2": {"bonded": "B to 3 Pt", "bonds_to_the_slab_Å": {"B1–Pt(s)": [2.11, 2.11, 2.11]}, "own_bonds_Å": {"B1–F2": 1.31}, "bader_charge_e": 0.44, "bader_charges_e": {"B1": 1.25, "F2": -0.81}, "work_function_eV": {"clean": 5.95, "with_it": 6.05}, "d_band_centre_of_the_bonded_atoms_when_clean_eV": -2.18, "largest_move_of_a_slab_atom_Å": 0.1, "wavenumbers_cm-1": "143 144 347 366 367 1282", "structure_Å": "B1 0.00 0.00 1.42; F2 0.00 0.00 2.73; Pt(s) -1.64 -0.19 0.10; Pt(s) 0.98 -1.33 0.10; Pt(s) 0.65 1.51 0.09"}, "run_times": ["a search for a fragment's poses with the learned potential PET-MAD (78 atoms): 135 s on 16 vCPUs (AMD EPYC).", "relaxations with a learned potential, and not DFT (78 atoms): 5 s on one shared H100.", "rev-vdW-DF2 relaxation of a slab, 4 runs (76 to 78 atoms): 82 to 137 s each on 16 vCPUs (AMD EPYC, Intel Xeon).", "rev-vdW-DF2 single point on a slab, with a search for lower electronic states, 3 runs (76 to 78 atoms): 46 to 728 s each on 16 vCPUs (AMD EPYC, Intel Xeon).", "r²SCAN+rVV10 single point on a slab, with a search for lower electronic states, 2 runs (76 to 78 atoms): 180 to 208 s each on 16 vCPUs (AMD EPYC).", "optB88-vdW single point on a slab, with a search for lower electronic states, 2 runs (76 to 78 atoms): 71 to 78 s each on 16 vCPUs (AMD EPYC).", "RPBE single point on a slab, with a search for lower electronic states, 2 runs (76 to 78 atoms): 53 to 78 s each on 16 vCPUs (AMD EPYC).", "rev-vdW-DF2 force constants of an adsorbate by finite differences in the DFT code (78 atoms): 213 s on 16 vCPUs (AMD EPYC)."]}